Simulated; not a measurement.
{"property": "core-level binding energies and their shifts (XPS)", "surface": "Mo(110), with half a layer of O in threefold hollows (2×1)", "species": "HfCl4 (hafnium tetrachloride), adsorbed whole. Its Hf is bonded to 2 O of the surface; 1 of its Cl is bonded to 2 Mo of the surface; 1 of its Cl is bonded to 1 Mo of the surface.", "structure_from": "r²SCAN+rVV10 in our DFT code relaxed it, after a search with a learned potential. It's the lowest structure found in which the adsorbate stays whole, but the search also met a lower product of a reaction. In that functional it lies at -2.45 eV from the clean slab and the free adsorbate.", "series": ["Core levels after adsorption of compounds of Hf on Mo(110), with half a layer of O in threefold hollows (2×1), changing the ligands", "Core levels after adsorption of the compounds MCl4 on Mo(110), with half a layer of O in threefold hollows (2×1), changing the central atom M", "Core levels after adsorption of HfCl4 on metals with adsorbed O, changing the metal, with its usual cover of O", "Core levels after adsorption of HfCl4 on the metals, nitrides and oxides that meet in selective deposition, changing the surface"], "slab": "The slab was cut from the bulk crystal, with 4 atomic layers. The lowest 2 are held at the bulk's places. Here its cell has 64 Mo, 8 O, Hf and 4 Cl in all, on 1.12 nm², which makes 0.89 of the added species per nm². The pattern of O is borrowed from W(110).", "definition": "A binding energy is the energy that takes one electron out of that atom's core shell, with the other electrons relaxed and the nuclei held, as in the main line of an X-ray photoelectron spectrum (XPS). It counts from the Fermi level. For a shift from a gas, the clean face's work function is added. A shift is this line less the other, so that a positive one is a higher binding energy. Its initial-state part is the change in the depth of the shell's Kohn–Sham level without a hole, and its final-state part is the rest, which is negative where the hole is better screened. Satellites, multiplets and vibrations are left out.", "method": "Plane-wave PAW DFT in VASP 6.6.1, in r²SCAN, RPBE and PBEsol, all on that one structure, with a cutoff of 450 eV, real-space projectors, Gaussian smearing of 0.15 eV, a Γ-centred 3×3 mesh, and the Coulomb kernel cut off across the vacuum. The PAW files are Mo_sv, O, Hf_sv_GW and Cl_GW. Each energy is the difference of two self-consistent total energies, with and without the hole (ΔSCF). The hole is spherical and has no spin, and the rest of the core is frozen. The runs have no spin. The electron goes to the Fermi level. Our own classical correction, for a charge and its mirror image with the calculated dipole, takes out the repulsion of the hole's periodic images. Charges are Bader's, from critic2, and count the hole's own. They're only a rough guide to a shift, since a hole makes its atom's basin swell, and the border between two atoms of one element moves easily. So a species' gain of Bader electrons overstates what the hole draws from the slab, most of all where its atom is bonded to the surface. A bond here is a distance within about 0.4 Å of the sum of two covalent radii.", "scale": "The calculation gives only differences, so each functional is made to match one measured line of each element, which no shift depends on: Hf 4f7/2 at 14.2 eV from the Fermi level in hafnium (as given by the X-Ray Data Booklet); Cl 2p3/2 at 207.39 eV in HCl gas (as given by Beach, 1985); Mo 3d5/2 at 227.9 eV from the Fermi level in molybdenum (as given by the X-Ray Data Booklet); O 1s at 539.9 eV in H2O gas (as given by Ozaki et al., 2016).", "known_errors": "Our lab check was on faces of metals, clean and with atoms or small molecules. r²SCAN missed 19 measured shifts of the substrate's own top atoms by 0.07 eV on average, or 20% of their mean size (RPBE by 0.06 eV and PBEsol by 0.06 eV), and by 0.1 at most, and had the right sign in 15 of the 15 of 0.2 eV or more. It missed 34 binding energies by 0.20 eV on average, or 0.05% (RPBE by 0.26 eV and PBEsol by 0.27 eV), and by 0.7 at most. In a change of those from one species or surface to another it missed by 0.29 eV, or 23% of the changes' mean size. That met our own marks. It had no case like this one, with such a species on this sort of substrate, so these values' errors may be larger. A transition metal's own line in a compound is less sure: r²SCAN missed 6 measured shifts of Ti, Cr, Fe and Co between gases by 0.45 eV on average, or 18% (HSE06 by 0.30 eV). The scale of Hf is set in a metallic crystal, and carries over to other materials less well. On such scales r²SCAN's binding energies of gases were off from measurements by -0.1 to +0.1 eV for Sn, -1.2 to -0.3 eV for Ti, -1.1 to -0.3 eV for Cr, +0.3 to +0.4 eV for Fe and +0.2 to +0.9 eV for Co (at most 0.3%), and no other element was tested. A distance between such a line and another element's has that error too, and shifts between like compounds should be surer. On the molecules by which we chose the PAW files, r²SCAN's shifts differed on average from those of all-electron PySCF, whose whole core relaxes, by 0.04 eV for Hf (2%; 3 molecules; 0.25 eV in the final-state part alone), 0.09 eV for Cl (3%; 7 molecules; 0.03 eV in the final-state part alone), 0.17 eV for Mo (3%; 4 molecules; 0.04 eV in the final-state part alone) and 0.03 eV for O (2%; 8 molecules; 0.05 eV in the final-state part alone). In tests on Al, Cu or Ru, a line moved by 0.02 eV on average and 0.07 at most with the holes twice as far apart, at the same coverage (6 holes, in PBEsol); by 0.01 eV on average and 0.02 at most with a finer k-mesh (6 holes, in PBEsol); by 0.04 eV on average and 0.14 at most with a cutoff of 600 eV and exact projectors (6 holes, in r²SCAN). At the top of a tall species the holes' distance moved one by 0.11 eV. No thicker slab of a metal was tested. No shift of a surface species from a free molecule was checked against measurements, and such a one also has the error of the face's vacuum level. The lines are for this coverage, and include the field of the species in the other cells. In three PBEsol tests outside metals, a quarter of the coverage moved a line by 0.14 to 0.37 eV, or 14 to 27% of the species' change to the vacuum level. A line also depends on its structure: bonds 0.02 Å shorter moved one molecule's Hf 4f by 0.22 eV.", "substrate": {"about": "Its own lines are of a hole in a supercell of 64 atoms of the bulk crystal, at the slab's calculated lattice. The scales' crystals have lattices of their own, so even a pure metal's line can differ a little from the one that sets its scale.", "binding_energy_eV": {"Mo 3d5/2": {"r²SCAN": 227.9, "RPBE": 227.9, "PBEsol": 227.9}}, "clean_face's_work_function_eV": {"r²SCAN": 5.09, "RPBE": 4.9, "PBEsol": 5.16}, "work_function_with_the_species_in_r²SCAN_eV": 5.62}, "lines": [{"line": "Hf 4f7/2", "atom": "Hf1", "which_is": "Hf in HfCl4, bonded to 4 Cl, and to 2 O of the surface", "atoms_like_it_with_itself": 1, "bond_lengths_ang": {"Cl": [2.33, 2.33, 2.48, 2.57], "surface O": [2.16, 2.19]}, "height_over_the_clean_face's_outermost_heavy_atom_ang": 1.8, "binding_energy_eV": {"r²SCAN": 16.76, "RPBE": 16.51, "PBEsol": 16.36}, "shifts": [{"from": "free HfCl4's Hf bonded to 4 Cl", "eV": {"r²SCAN": -2.42, "RPBE": -2.5, "PBEsol": -2.37}, "initial-state_part_in_r²SCAN_eV": -0.06, "final-state_part_in_r²SCAN_eV": -2.36}], "in_r²SCAN": {"bader_charge_without_and_with_the_hole_e": [2.45, 2.32], "species'_gain_of_bader_electrons_with_the_hole": 0.86, "correction_for_the_hole's_images_already_included_eV": -0.01}}, {"line": "Cl 2p3/2", "atom": "Cl2", "which_is": "Cl in HfCl4, bonded to Hf, and to 2 Mo of the surface", "atoms_like_it_with_itself": 1, "bond_lengths_ang": {"Hf": [2.57], "surface Mo": [2.6, 2.89]}, "height_over_the_clean_face's_outermost_heavy_atom_ang": 1.3, "binding_energy_eV": {"r²SCAN": 198.94, "RPBE": 198.94, "PBEsol": 198.96}, "shifts": [{"from": "free HfCl4's Cl bonded to Hf", "eV": {"r²SCAN": -2.09, "RPBE": -2.18, "PBEsol": -2.02}, "initial-state_part_in_r²SCAN_eV": 0.49, "final-state_part_in_r²SCAN_eV": -2.58}], "in_r²SCAN": {"bader_charge_without_and_with_the_hole_e": [-0.62, -0.04], "species'_gain_of_bader_electrons_with_the_hole": 0.45, "correction_for_the_hole's_images_already_included_eV": -0.02}}, {"line": "Cl 2p3/2", "atom": "Cl3", "which_is": "Cl in HfCl4, bonded to Hf, and to Mo of the surface", "atoms_like_it_with_itself": 1, "bond_lengths_ang": {"Hf": [2.48], "surface Mo": [2.65]}, "height_over_the_clean_face's_outermost_heavy_atom_ang": 1.4, "binding_energy_eV": {"r²SCAN": 198.97, "RPBE": 198.97, "PBEsol": 198.97}, "shifts": [{"from": "free HfCl4's Cl bonded to Hf", "eV": {"r²SCAN": -2.07, "RPBE": -2.15, "PBEsol": -2.01}, "initial-state_part_in_r²SCAN_eV": 0.39, "final-state_part_in_r²SCAN_eV": -2.46}], "in_r²SCAN": {"bader_charge_without_and_with_the_hole_e": [-0.62, -0.03], "species'_gain_of_bader_electrons_with_the_hole": 0.44, "correction_for_the_hole's_images_already_included_eV": -0.03}}, {"line": "Cl 2p3/2", "atom": "Cl4", "which_is": "Cl in HfCl4, bonded to Hf", "atoms_like_it_with_itself": 2, "bond_lengths_ang": {"Hf": [2.33]}, "height_over_the_clean_face's_outermost_heavy_atom_ang": 3.2, "binding_energy_eV": {"r²SCAN": 198.61, "RPBE": 198.65, "PBEsol": 198.6}, "shifts": [{"from": "free HfCl4's Cl bonded to Hf", "eV": {"r²SCAN": -2.43, "RPBE": -2.47, "PBEsol": -2.38}, "initial-state_part_in_r²SCAN_eV": -0.75, "final-state_part_in_r²SCAN_eV": -1.68}], "in_r²SCAN": {"bader_charge_without_and_with_the_hole_e": [-0.59, 0.06], "species'_gain_of_bader_electrons_with_the_hole": 0.52, "correction_for_the_hole's_images_already_included_eV": -0.15}}, {"line": "Mo 3d5/2", "atom": "Mo5", "which_is": "surface Mo bonded to O and 10 Mo, and to Cl of the species", "atoms_like_it_with_itself": 2, "bond_lengths_ang": {"O": [2.2], "Mo": "2.55 to 3.26", "species Cl": [2.65]}, "height_over_the_clean_face's_outermost_heavy_atom_ang": -1.1, "binding_energy_eV": {"r²SCAN": 228.0, "RPBE": 227.96, "PBEsol": 227.97}, "shifts": [{"from": "the substrate's own line", "eV": {"r²SCAN": 0.1, "RPBE": 0.07, "PBEsol": 0.08}, "initial-state_part_in_r²SCAN_eV": 0.27, "final-state_part_in_r²SCAN_eV": -0.17}], "in_r²SCAN": {"bader_charge_without_and_with_the_hole_e": [0.39, -0.04], "range_of_the_like_atoms'_initial-state_shifts_from_this_one_eV": [0.0, 0.13], "correction_for_the_hole's_images_already_included_eV": 0.0}}, {"line": "O 1s", "atom": "O6", "which_is": "surface O bonded to 3 Mo, and to Hf of the species", "atoms_like_it_with_itself": 2, "bond_lengths_ang": {"Mo": [2.11, 2.12, 2.14], "species Hf": [2.19]}, "height_over_the_clean_face's_outermost_heavy_atom_ang": 0.1, "binding_energy_eV": {"r²SCAN": 530.73, "RPBE": 530.74, "PBEsol": 530.98}, "in_r²SCAN": {"bader_charge_without_and_with_the_hole_e": [-1.22, -0.81], "correction_for_the_hole's_images_already_included_eV": -0.01}}, {"line": "Mo 3d5/2", "atom": "Mo7", "which_is": "surface Mo bonded to 2 O and 10 Mo, and to Cl of the species", "atoms_like_it_with_itself": 1, "bond_lengths_ang": {"O": [2.05, 2.14], "Mo": "2.57 to 3.20", "species Cl": [2.89]}, "height_over_the_clean_face's_outermost_heavy_atom_ang": -1.2, "binding_energy_eV": {"r²SCAN": 228.23, "RPBE": 228.19, "PBEsol": 228.19}, "shifts": [{"from": "the substrate's own line", "eV": {"r²SCAN": 0.33, "RPBE": 0.29, "PBEsol": 0.29}, "initial-state_part_in_r²SCAN_eV": 0.4, "final-state_part_in_r²SCAN_eV": -0.07}], "in_r²SCAN": {"bader_charge_without_and_with_the_hole_e": [0.53, 0.08], "correction_for_the_hole's_images_already_included_eV": 0.0}}], "agreement_of_the_functionals": {"shifts_whose_sign_they_agree_on": 5, "shifts_whose_sign_they_disagree_on": 0, "other_shifts_within_0.1_eV_of_zero_in_one_or_more": 1, "their_mean_span": "0.10 eV, or 6% of the shifts' mean size"}, "clean_face's_top_atoms'_binding_energies_in_r²SCAN_eV": ["O bonded to 3 Mo, 0.0 Å deep: 530.12", "Mo bonded to 2 O and 10 Mo, 1.1 Å deep: 228.29", "Mo bonded to O and 10 Mo, 1.2 Å deep: 228.05", "Mo bonded to 14 Mo, 3.4 Å deep: 228.01"], "structure": {"about": "In Å, with z along the outward normal. The atoms with lines are numbered, and the rest of the species and the slab's nearest atoms follow.", "cell_ang": [[10.891, 0.0, 0.0], [-3.63, 10.268, 0.0], [0.0, 0.0, 22.0]], "atoms": ["Hf1 0.00 0.00 0.00", "Cl2 2.44 0.60 -0.55", "Cl3 -2.43 -0.29 -0.37", "Cl4 0.32 -1.83 1.41", "Mo5 -1.99 0.36 -2.91", "O6 0.39 -1.29 -1.72", "Mo7 0.94 0.33 -3.00", "Cl -0.08 1.79 1.49", "O -0.37 1.25 -1.72", "Mo 1.81 -2.28 -2.93", "Mo -1.04 -2.19 -3.01", "Mo -4.54 0.28 -2.96", "Mo 3.51 0.35 -2.90", "Mo -0.01 -0.94 -5.14", "Mo 1.82 1.62 -5.20", "Mo 0.02 2.88 -2.96", "Mo -2.73 -0.94 -5.19", "Mo -2.81 2.96 -3.01", "O 1.30 -3.90 -1.81", "Mo -0.90 1.62 -5.14", "O -5.87 1.26 -1.81", "Mo -3.63 1.61 -5.20", "Mo 2.71 -0.95 -5.20", "Mo -3.63 -2.30 -2.95", "Mo 2.63 3.01 -3.03", "O -5.06 -1.36 -1.84"]}, "run_times": ["the ground state of a slab in VASP, in PBEsol and then RPBE and then r²SCAN (77 atoms): 4,875 s on 16 vCPUs (AMD EPYC).", "a core hole of a slab in VASP, in PBEsol and then RPBE and then r²SCAN, 7 runs (77 atoms): 2,702 to 9,047 s each on 16 vCPUs (AMD EPYC, Intel Xeon)."]}